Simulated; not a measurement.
{"formula": "CrMnPt14", "space_group": "P4/mmm", "property": "electric field gradients and quadrupole couplings", "method": {"name": "r²SCAN", "program": "dft", "known_error": "These runs use the DFT code's usual PAW data, as the ground state did."}, "notes": ["The gradients are for atoms at rest. Vzz is the tensor's principal value of largest size. A coupling is the size of eQVzz/h, for the isotope's tabulated quadrupole moment Q (Stone, IAEA, INDC(NDS)-0833, 2021). A site's number counts its element's sites in the structure's order.", "Spin–orbit coupling is left out, which can move the gradients at and beside Pt. In our tests it moved some heavy elements' by next to nothing, and Bi's in Bi₂Se₃ by over half.", "The gradients are those of the magnetic state, whose order, uneven filling of the orbitals or slight distortion can give a site a gradient or an asymmetry that the structure's symmetry forbids. Where it makes a site's atoms differ, the largest is given. An NQR line leaves out the hyperfine field of that order, which would split it.", "The remaining notes are on the crystal's structure and ground state.", "r²SCAN puts the magnetic metals Cr, Fe and Co too low in energy beside many of their compounds, so one that has been made can seem unstable, most of all where that element is among its competing phases.", "r²SCAN can give a metal moments that are too large, or that the real one lacks, and can choose the wrong order."], "caution": "Some of these results are doubtful; see the notes after them.", "structure": {"cell": {"a": 5.533, "c": 7.888}, "sites": [["Cr", "1a", 0, 0, 0], ["Mn", "1c", 0.5, 0.5, 0], ["Pt", "1b", 0, 0, 0.5], ["Pt", "1d", 0.5, 0.5, 0.5], ["Pt", "2e", 0, 0.5, 0.5], ["Pt", "2f", 0, 0.5, 0], ["Pt", "8r", 0.2493, 0.2493, 0.2434]], "relaxed_in": "r²SCAN", "starting_structure": "a calculated one from the Alexandria database"}, "values": {"sites": {"Cr": {"Vzz_1e21_V_per_m2": 0.71, "asymmetry": 0.0, "isotope": "53Cr", "quadrupole_coupling_size_MHz": 2.58, "highest_NQR_line_MHz": 1.29}, "Mn": {"Vzz_1e21_V_per_m2": -0.16, "asymmetry": 0.0, "isotope": "55Mn", "quadrupole_coupling_size_MHz": 1.29, "highest_NQR_line_MHz": 0.386}, "Pt1": {"Vzz_1e21_V_per_m2": -2.19, "asymmetry": 0.0, "Vzz_axis": "along c"}, "Pt2": {"Vzz_1e21_V_per_m2": -4.17, "asymmetry": 0.0, "Vzz_axis": "along c"}, "Pt3": {"Vzz_1e21_V_per_m2": -2.5, "asymmetry": 0.67, "Vzz_axis": "at right angles to c (towards a neighbouring Pt)"}, "Pt4": {"Vzz_1e21_V_per_m2": 3.29, "asymmetry": 0.99}, "Pt5": {"Vzz_1e21_V_per_m2": -1.66, "asymmetry": 0.81, "Vzz_axis": "along its bonds to Mn and Pt"}}}, "ground_state": {"method": "r²SCAN", "program": "dft", "energy_above_hull_meV_per_atom": 12, "magnetic_order": "ferrimagnetic", "kind_of_order_is_decided_in_this_method": false}, "notes_on_the_results": {"notes": ["At Pt1, a coarser mesh of k-points changes the gradient by 11%.", "At Pt2, a coarser mesh of k-points changes the gradient by 12%.", "At Pt3, a coarser mesh of k-points changes the gradient by 13%.", "At Pt4, a coarser mesh of k-points changes the gradient by 6%.", "At Pt5, a coarser mesh of k-points changes the gradient by 8%.", "By Löwdin's projections in the DFT code, Pt2's d orbitals hold 8.99 electrons, and dxy + dx²−y² − (dxz + dyz)/2 − dz² is −0.09, with z along the axis of Vzz; Pt3's d orbitals hold 8.96 electrons, and dxy + dx²−y² − (dxz + dyz)/2 − dz² is −0.01, with z along the axis of Vzz; Pt4's d orbitals hold 8.96 electrons, and dxy + dx²−y² − (dxz + dyz)/2 − dz² is −0.02, with z along the axis of Vzz. These counts move charge from anions to cations, so they compare only between sites with like neighbours, and to about 0.03 electron. A positive imbalance makes Vzz more positive, but uneven p orbitals, which aren't counted, often outweigh it.", "The gradient at Pt1, Pt2, Pt3, Pt4 and Pt5 is what is left of large parts that cancel.", "At Cr and Mn, a coarser mesh of k-points may change the gradient by up to a quarter, or by 0.04 × 10²¹ V/m² where it is small.", "We haven't compared a gradient at Pt1, Pt2, Pt3, Pt4 and Pt5 with measurement, so the known error doesn't cover it.", "Where the asymmetry is near 1, Vzz's sign and axis say little.", "The remaining notes are on the crystal's structure and ground state.", "The magnetic order is undecided, since the lowest states are too close to rank with confidence."]}, "run_times": {"this_property": ["r²SCAN single point with electric field gradients (16 atoms, 768 k-points, spin-polarised): 1.9 min on 16 vCPUs (Intel Xeon).", "r²SCAN single point with electric field gradients on a coarser k-mesh as a check, 3 runs (16 atoms, 392 k-points, spin-polarised): 3.0 to 7.9 min each on 4 vCPUs (Intel Xeon), summing to 14 min.", "r²SCAN search for the lowest filling of the orbitals with electric field gradients on a coarser k-mesh as a check (16 atoms, 392 k-points, spin-polarised): 4.4 min on 4 vCPUs (Intel Xeon).", "r²SCAN single point (16 atoms, 864 k-points, spin-polarised): 2.5 min on 16 vCPUs (Intel Xeon).", "Together these used 2.4 vCPU-hours."]}}